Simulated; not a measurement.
{"formula": "Ba3Ir2Zn", "space_group": "P2_1/c", "property": "orbital make-up of the electronic states", "method": {"name": "r²SCAN, with Löwdin's projections of the states", "program": "our DFT code", "known_error": "In our tests on 61 crystals, our DFT code and VASP agreed within 0.05 eV on a centre and 1 point on a share nine times in ten, but another choice of orbitals often changes a share by 10 to 60% of itself, and typically moves a centre by 0.1 eV, or by 0.3 for an early metal's d and 0.7 for a metal's p."}, "notes": ["Our DFT code projects the states on free atoms' orbitals, made orthogonal by Löwdin's method, and our own script averages over energy, so counts and shares are approximate.", "A shell's centre is the mean energy of the middle 80% of its filled states, over all its element's atoms, and its marks are the means around their 10% and 90% points. Its count includes its share of the bonds, so a formally empty shell has one too.", "In our tests against measurement (in arXiv:1505.05245 and arXiv:2007.11150), r²SCAN put the d states of Zn and Cd 1.6 to 3.2 eV too high.", "Energies are from the Fermi level, and states are counted down to −12 eV, or −17 for Ba 5p and Zn 3d. A shell may have gaps between its marks, so its centre is a mean and needn't be a level. Weight in a distant band can pull a mark far out, and the centre too.", "Densities of states are of both spins, and are converged to about 5%, except beside narrow peaks and in dips. Those at the Fermi level are averaged over about 0.1 eV, so beside a steep edge they take in its tail.", "The rest of the states lies in shells that aren't named, such as most elements' outer s, or in no orbital, as between the atoms. Most metals' empty p shells aren't projected on, so their neighbours' counts and shares take in part of that weight.", "The empty d shell of Ba is projected on for the shares, and not for the counts.", "The d shell of Ba is wide enough to take in part of the neighbours' states, so its weight at the Fermi level can be too high.", "These states are calculated without spin–orbit coupling, which would split Ba 5p and Ir 5d."], "structure": {"cell": {"a": 6.467, "b": 12.219, "c": 10.033, "beta": 108.18}, "sites": [["Ba", "4e", 0.1801, 0.2289, 0.3433], ["Ba", "4e", 0.2163, 0.5892, 0.9681], ["Ba", "4e", 0.2891, 0.5393, 0.5922], ["Ir", "4e", 0.2099, 0.5161, 0.2625], ["Ir", "4e", 0.3708, 0.1409, 0.6594], ["Zn", "4e", 0.3959, 0.6954, 0.3174]], "relaxed_in": "r²SCAN", "starting_structure": "a calculated one from the Alexandria database"}, "values": {"filled_shells": {"Ba 5p": {"electrons_per_atom": 6.0, "centre_eV": -13.83, "lower_mark_eV": -14.2, "upper_mark_eV": -13.5}, "Ir 5d": {"electrons_per_atom": 8.6, "centre_eV": -2.02, "lower_mark_eV": -3.3, "upper_mark_eV": -0.8}, "Zn 3d": {"electrons_per_atom": 10.0, "centre_eV": -7.09, "lower_mark_eV": -7.3, "upper_mark_eV": -7.0}}, "states_at_the_fermi_level_per_eV_per_atom": 0.42, "mean_states_per_eV_per_atom_in_ranges_from_the_fermi_level": {"−1.5 to 0 eV": 0.85, "−0.3 to 0 eV": 0.48, "0 to 0.3 eV": 0.47, "0 to 1.5 eV": 0.71}, "shares_at_the_fermi_level_percent": {"Ba 5d": 40, "Ir 5d": 32, "Zn 3d": 1, "the rest": 28}, "states_at_the_fermi_level_per_eV_per_atom_of_its_element": {"Ba 5d": 0.33, "Ir 5d": 0.4, "Zn 3d": 0.019}}, "ground_state": {"method": "r²SCAN", "program": "our DFT code", "energy_above_hull_meV_per_atom": 47, "magnetic_order": "none"}, "notes_on_the_results": {"notes": ["Within 1.5 eV of the Fermi level the density of states, per eV and atom and averaged over about 0.1 eV, is highest (1.46) at −1.05 eV. It stays above half of that from −1.23 to −0.68 eV. Within 1.5 eV of the Fermi level it is lowest (0.41) at +0.05 eV."]}, "run_times": {"this_property": ["Our DFT code, r²SCAN single point with density of states, 2 runs (24 atoms, 72 k-points, 462-point k-mesh for the density of states): 6.3 to 7.7 min each on 16 vCPUs (Intel Xeon).", "Of these, the runs added for the analysis of the shells (methods run: r²SCAN) used 2.0 vCPU-hours.", "Of these, the runs added for the analysis of the Fermi level (methods run: r²SCAN) used 1.7 vCPU-hours.", "A calculation may also rest on runs that weren't added for it."]}}